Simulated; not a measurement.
{"property": "adsorption energy", "adsorbate": "SiMe3F", "adsorbate_name": "fluorotrimethylsilane", "adsorbate_formula": "C3H9FSi", "surface": "Ir(111), with a quarter layer of O in fcc hollows (2×2)", "series": ["Adsorption of trimethylsilyl compounds, Me3SiX, on Ir(111), with a quarter layer of O in fcc hollows (2×2), changing the group X"], "definition": "The energy of the slab with one adsorbate, less those of the relaxed clean slab and the free adsorbate, so that a negative one means binding. It has no zero-point, thermal or spin–orbit term.", "method": "Plane-wave PAW DFT, with a dipole correction and Gaussian smearing of 0.2 eV, extrapolated to none. r²SCAN+rVV10 relaxed the slabs at a cutoff of 570 eV with a shifted 2×2 mesh, and their energies are single points with a shifted 3×3 mesh. rev-vdW-DF2 and vdW-DF2 each relaxed the lowest structure and its references again, with no search of its own (so a looser form may be lower in it) and with the slab scaled to its own lattice, at 510 eV (570 for vdW-DF2). The free adsorbate is in a box, at Γ with 0.01 eV of smearing, relaxed from a conformer that the learned potential OrbMol chose. The DFT code's cutoffs are the middle of a smooth edge, and its single points have its search for lower electronic states. The slab's runs have no spin.", "slab": "The slab was cut from the bulk crystal, with 4 atomic layers. The lowest 2 are held at the bulk's places. Its cell has 64 Ir and 4 O, and one adsorbate on one side, which is 0.98 per nm².", "search": "The learned potential PET-MAD with D3 and another learned potential proposed poses from 240 starts and 48 further moves. DFT took a few steps in 10 trials, and went on to relax 4. The search was for the whole molecule, and didn't look for its reactions, whose products may lie much lower. Starts were put in contact, so a barrier may lie between the gas and a structure here.", "known_errors": "This sort of face wasn't checked against measurements. On others r²SCAN+rVV10 mostly bound small adsorbates too strongly, with mean errors of 23% for atoms, radicals and CO on bare metals, 31% for other molecules there and 41% on bare conducting compounds. Against the RPA on its own structures, on Cu, Ru, Mo and TiN, r²SCAN+rVV10 bound molecules more strongly by 0.42 eV on average (44%, in 38 cases), and atoms and radicals by 0.45 eV (12%, in 17). rev-vdW-DF2 did so by 21% and 13%. In 70 random cases, two searches that were at least as thorough as this one differed by over 0.05 eV in five (by up to 1.2 eV, or about 50%), and in a sixth only one of them found a minimum with the molecule whole. So a lower structure is missed in a few per cent or more. In 25 cases, 1.3 to 2 times the area moved the energy by 0.02 eV on average (1%), and 0.19 at most. On ten metallic faces two more held layers moved CO's and O's energies by 0.06 eV on average (2%), and by 0.13 at most. ", "adsorption_energy_eV": {"r²SCAN+rVV10": -0.72, "rev-vdW-DF2": -0.52, "vdW-DF2": -0.5}, "agreement": "The 3 functionals agree on the sign. They span 0.22 eV, or 31% of r²SCAN+rVV10's value.", "log10_of_the_desorption_rate_per_s": {"about": "Only an estimate, which takes the binding energy for the barrier. Its prefactor of 1e16 per second is assumed, and could be off by two or three powers of ten. Each 0.1 eV of error in the energy is about another, and r²SCAN+rVV10 mostly binds too strongly, so the true rate is probably higher, and may lie outside the range. A reaction may come first.", "150 °C": {"r²SCAN+rVV10": 7, "range_over_the_functionals": [7, 10]}, "300 °C": {"r²SCAN+rVV10": 10, "range_over_the_functionals": [10, 12]}}, "in_r²SCAN+rVV10": {"geometry": {"about": "A bond here is a distance within 0.4 Å of the sum of two covalent radii, or 0.3 Å with H.", "binding": "Its F is bonded to 1 Ir of the surface.", "bonds_to_the_surface": {"adsorbate F (which had bonds to 1 Si) to surface Ir": {"ang": [2.36], "bond_index_ICOBI": [0.09]}}, "height_of_its_lowest_F_over_the_outermost_O_ang": 1.09, "its_most_changed_bonds_free_and_adsorbed_ang": {"Si–F": [[1.61, 1.65]]}, "largest_move_in_the_slab_but_for_H_ang": {"O": 0.02}, "shortest_distance_to_its_periodic_images_ang": 6.05}, "parts_of_the_energy_eV": {"straining_the_slab": 0.02, "straining_the_adsorbate": 0.04, "between_its_periodic_images_without_the_slab": 0.0, "joining_the_two_in_those_shapes": -0.78}, "rVV10's_term_within_the_whole_eV": -0.43, "bader_charges_e": {"net_on_the_adsorbate's_atoms": 0.03, "at_its_closest_bonds_before_and_after": {"adsorbate F (which had bonds to 1 Si)": [-0.88, -0.87], "surface Ir": [-0.06, 0.08]}}, "dipole_of_the_free_adsorbate_debye": 1.78, "work_function_clean_and_covered_eV": [5.76, 4.76], "d_band_centre_of_the_clean_site_from_the_fermi_level_eV": {"Ir": -2.27}, "other_relaxed_structures": [{"binding": "1 of its H is bonded to 1 Ir of the surface.", "closest_bonds": ["adsorbate H (which had bonds to 1 C) to surface Ir, 1.97 Å"], "energy_from_the_same_zero_eV": -0.67}], "structure": {"about": "In Å, from the slab's nearest atom, with z along the outward normal.", "cell_ang": [[10.844, 0.0, 0.0], [-5.422, 9.391, 0.0], [0.0, 0.0, 29.0]], "adsorbate": ["Si 0.39 0.45 3.83", "C -0.88 -0.23 4.99", "H -1.87 0.17 4.75", "H -0.66 0.05 6.02", "H -0.93 -1.32 4.93", "C 2.07 -0.30 4.06", "H 2.03 -1.38 3.91", "H 2.78 0.12 3.35", "H 2.44 -0.12 5.07", "C 0.38 2.30 3.76", "H 1.15 2.68 3.09", "H 0.57 2.71 4.76", "H -0.59 2.67 3.42", "F -0.13 -0.08 2.35"], "nearest_atoms_of_the_slab": ["Ir 0.00 0.00 0.00", "O 2.70 1.56 1.26", "Ir 1.30 2.39 0.05", "O -2.70 1.56 1.26", "O 0.00 -3.12 1.26", "Ir 2.72 -0.07 0.05", "Ir -1.30 2.39 0.05", "Ir -1.43 -2.32 0.05", "Ir -2.72 -0.07 0.05", "Ir 1.42 -2.32 0.05", "Ir 0.00 4.63 0.06"]}}, "as_the_other_functionals_relaxed_it": {"rev-vdW-DF2": {"lattice_longer_by_percent": 0.6, "binding": "Its F is near enough to the surface's Ir for a long or partial bond.", "distance_from_its_F_to_Ir_ang": 2.46}, "vdW-DF2": {"lattice_longer_by_percent": 4.0, "binding": "Its F is near enough to the surface's Ir for a long or partial bond.", "distance_from_its_F_to_Ir_ang": 2.67}}, "orbital_levels_from_the_vacuum_eV": {"about": "An empty level within 1.2 eV of the vacuum is left out.", "r²SCAN+rVV10": {"free_adsorbate": {"highest_filled": -7.49}}}, "runs_below": "They are those on the slab with its adsorbate, and any that ran out of memory. The references' had like inputs, and are left out with their warnings. The first steps were stopped after six on purpose, which the DFT code can call a failure.", "run_times": ["relaxations with a learned potential, and not DFT (82 atoms): 19 s on one shared H100.", "search for poses with the learned potential PET-MAD-S 1.6.0 and D3 (82 atoms): 1,216 s on 16 vCPUs (Intel Xeon).", "r²SCAN+rVV10 first steps from several poses in the DFT code, 3 runs (82 atoms): 797 to 1,478 s each on 8 vCPUs (Intel Xeon).", "r²SCAN+rVV10 relaxation, 4 runs (82 atoms): 104 to 919 s each on 8 vCPUs (AMD EPYC, Intel Xeon).", "r²SCAN+rVV10 single point, 2 runs (82 atoms): 418 to 824 s each on 8 vCPUs (AMD EPYC).", "rev-vdW-DF2 relaxation (82 atoms): 219 s on 8 vCPUs (AMD EPYC).", "rev-vdW-DF2 single point (82 atoms): 238 s on 8 vCPUs (Intel Xeon).", "vdW-DF2 relaxation (82 atoms): 1,026 s on 8 vCPUs (Intel Xeon).", "vdW-DF2 single point (82 atoms): 74 s on 16 vCPUs (AMD EPYC)."]}